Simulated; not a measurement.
{"formula": "Cs2CdCr4O14·2H2O", "space_group": "P-1", "property": "spin–orbit splittings at the band edges", "method": {"name": "r²SCAN with spin–orbit coupling", "program": "dft", "known_error": "In our tests on 11 semiconductors with no atom heavier than tellurium, r²SCAN's split-off energies were typically 5% under the measured ones (in Carrier and Wei, arXiv:cond-mat/0403409), while its gaps are usually too narrow, and its spin splittings have had only one test against measurement (Sakano et al., arXiv:1205.3005)."}, "notes": ["The bands, and so the gap, were made self-consistent with spin–orbit coupling, with no atom moved.", "The crystal has an inversion, which with time reversal keeps every level twofold, so no band's spins are split.", "Coordinates of k are in the reciprocal axes of the conventional cell.", "The remaining notes are on the crystal's structure and ground state.", "In a chromate or an alkali metal's vanadate, the gap in r²SCAN can be too wide, as four were by 15 to 23% in our tests."], "values": {"r²SCAN_gap_without_the_coupling_eV": 2.98, "r²SCAN_gap_with_the_coupling_eV": 2.98, "valence_top_at": "zone-boundary point k = (0, 0.5, −0.5)", "conduction_bottom_at": "near k = (−0.21, 0.17, 0.13)", "valence_spin_splitting_meV": 0, "valence_spin_splitting_coefficient_α_eV_Å": 0, "conduction_spin_splitting_meV": 0, "conduction_spin_splitting_coefficient_α_eV_Å": 0}, "structure": {"cell": {"a": 7.542, "b": 7.968, "c": 8.042, "alpha": 90.99, "beta": 117.77, "gamma": 97.03}, "sites": [["Cs", "2i", 0.2647, 0.6679, 0.7422], ["Cd", "1a", 0, 0, 0], ["Cr", "2i", 0.262, 0.1724, 0.4944], ["Cr", "2i", 0.2894, 0.6496, 0.2436], ["O", "2i", 0.111, 0.5731, 0.2856], ["O", "2i", 0.1036, 0.1596, 0.2698], ["O", "2i", 0.1709, 0.267, 0.6101], ["O", "2i", 0.2257, 0.1879, 0.9572], ["O", "2i", 0.2344, 0.8151, 0.1246], ["O", "2i", 0.3026, 0.9897, 0.5651], ["O", "2i", 0.3356, 0.51, 0.1261], ["O", "2i", 0.5067, 0.7072, 0.4637], ["H", "2i", 0.1924, 0.2082, 0.8264], ["H", "2i", 0.2414, 0.3004, 0.0181]], "relaxed_in": "r²SCAN", "starting_structure": "a calculated one from the Materials Project"}, "ground_state": {"method": "r²SCAN", "program": "dft", "energy_above_hull_meV_per_atom": 0, "magnetic_order": "none"}, "notes_on_the_results": {"notes": ["Without the coupling, neither edge is a threefold level that lies clear of the other bands, so no split-off energy is given."]}, "run_times": {"this_property": ["r²SCAN+SOC single point with band energies (27 atoms, 3×3×3 k-mesh, with a search for the band edges over many further k-points): 27 s on 16 vCPUs (AMD EPYC)."]}}